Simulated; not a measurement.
{"formula": "SrLaMnTaO6", "space_group": "Pc", "property": "effective masses", "method": {"name": "r²SCAN+U without spin–orbit coupling or phonons, as the bare bands' conductivity masses, averaged over each edge's carriers at 300 K", "program": "The DFT code and BoltzTraP2 26.3.1"}, "notes": ["A carrier's mass is the harmonic mean over directions.", "The distance to the next band is the least at one k-point, among the states within 0.1 eV of the edge.", "The masses are averaged over magnetic domains.", "The moments are held in their order, which a real crystal may have lost at 300 K. Another order, even of nearly the same energy, can halve or double a heavy mass.", "These masses can depend strongly on the U, and with the same U two codes differed by a quarter in one of our tests. Real carriers in such a crystal may hop as small polarons, which are left out.", "The remaining notes are on the crystal's structure and ground state.", "In our tests on oxides of divalent Mn or Ni, the gap in r²SCAN with a U was mostly too narrow, by up to 1.8 eV.", "r²SCAN+U can choose the wrong magnetic order, or give one to a crystal that really has none."], "caution": "Some of these results are doubtful; see the notes after them.", "structure": {"cell": {"a": 5.681, "b": 5.791, "c": 9.863, "beta": 125.13}, "sites": [["Sr", "2a", 0, 0.2137, 0], ["La", "2a", 0.4795, 0.2973, 0.4973], ["Mn", "2a", 0.2414, 0.2455, 0.7498], ["Ta", "2a", 0.7424, 0.2467, 0.2502], ["O", "2a", 0.0751, 0.0564, 0.2978], ["O", "2a", 0.4303, 0.4508, 0.2131], ["O", "2a", 0.5089, 0.038, 0.7021], ["O", "2a", 0.5799, 0.2793, 0.0124], ["O", "2a", 0.8865, 0.2251, 0.4894], ["O", "2a", 0.9933, 0.48, 0.7975]], "relaxed_in": "r²SCAN+U (U = 1.7 eV on Mn)", "starting_structure": "a calculated one from the Materials Project"}, "values": {"electron_mass_mₑ": 3.7, "electron_masses_by_direction_mₑ": {"along b": 3.1, "at 4° from the normal to the ab plane": 3.6, "at 4° from a": 4.9}, "electron_density_of_states_mass_mₑ": 3.2, "effective_density_of_conduction_states_at_300_K_per_cm3": 1.4e+20, "distance_to_the_next_conduction_band_of_its_spin_eV": 0.11, "hole_mass_mₑ": 12, "hole_masses_by_direction_mₑ": {"at 9° from [10−1]": 8.6, "at 26° from [101]": 12, "along b": 20}, "hole_density_of_states_mass_mₑ": 13, "effective_density_of_valence_states_at_300_K_per_cm3": 1.2e+21, "distance_to_the_next_valence_band_of_its_spin_eV": 0.0}, "ground_state": {"method": "r²SCAN+U", "program": "dft", "energy_above_hull_meV_per_atom": 0, "magnetic_order": "antiferromagnetic"}, "notes_on_the_results": {"notes": ["The magnetic cell is twice as large as the crystal's primitive cell. That folds the bands, so the next band can be the same one, brought from another wavevector."], "on_the_method": {"known_error": "We have no test on magnets or on bands as narrow as its electrons' and holes', whose masses depend strongly on the functional and the U, and whose real carriers often hop as small polarons."}}, "run_times": {"this_property": ["r²SCAN+U single point with band energies, 5 runs (40 atoms, 96 k-points, spin-polarised): from 3.8 min (bands at 34 k-points) to 12 min (bands at 304 k-points) on 16 vCPUs (AMD EPYC), summing to 40 min.", "BoltzTraP2, band interpolation and Boltzmann transport (40 atoms, 22 bands, 359 irreducible k-points): 13 s on 4 vCPUs (AMD EPYC).", "Together these used 11 vCPU-hours."]}}